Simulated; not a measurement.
{"formula": "Pd4SnSi3", "space_group": "Pm", "property": "plasma frequency and Fermi velocity", "method": {"name": "r²SCAN", "program": "The DFT code and BoltzTraP2 26.3.1", "known_error": "In our tests on 28 metals, its plasma frequencies missed the measured ones by 13% in the median and were mostly too high, most of all in the magnets Fe and FeSn, at 1.7 and 2.6 times the measured."}, "notes": ["BoltzTraP2 interpolated the bands from 1134 irreducible k-points. The sums over the Fermi surface are at 300 K, without spin–orbit coupling. The plasma frequency is Drude's, unscreened. All electrons are taken to have one mean free path λ, which isn't calculated. Correlations that make electrons heavier are left out.", "The remaining notes are on the crystal's structure and ground state.", "r²SCAN puts grey tin, the reference for Sn, about 0.1 eV per atom too far below white tin, the metal (against the real difference in Mehl et al., arXiv:2010.07168). So a metal's formation energy can be about 0.1 eV too high for each Sn atom, as our fit to measured intermetallics also finds, with a wide scatter. That changes its energy above the hull only where elemental Sn is a competing phase."], "structure": {"cell": {"a": 5.751, "b": 3.552, "c": 6.268, "beta": 90.15}, "sites": [["Pd", "1a", 0, 0, 0], ["Pd", "1a", 0.4848, 0, 0.9009], ["Pd", "1b", 0.0099, 0.5, 0.4087], ["Pd", "1b", 0.4728, 0.5, 0.5473], ["Sn", "1a", 0.6705, 0, 0.2944], ["Si", "1a", 0.1703, 0, 0.6372], ["Si", "1b", 0.2986, 0.5, 0.1243], ["Si", "1b", 0.8065, 0.5, 0.7831]], "relaxed_in": "r²SCAN", "starting_structure": "a calculated one from the Open Quantum Materials Database"}, "values": {"plasma_frequency_eV": 5.24, "rms_fermi_velocity_1e5_m_per_s": 8.12, "resistivity_times_mean_free_path_1e-16_ohm_m2": 15.0, "lowest_plasma_frequency_eV": 4.67, "highest_plasma_frequency_eV": 5.72, "resistivity_times_mean_free_path_along_best_axis_1e-16_ohm_m2": 12.2, "resistivity_times_mean_free_path_along_worst_axis_1e-16_ohm_m2": 18.8}, "ground_state": {"method": "r²SCAN", "program": "dft", "energy_above_hull_meV_per_atom": 48, "magnetic_order": "none"}, "notes_on_the_results": {"notes": ["The plasma frequency is 5.72 eV along a, 5.27 along b and 4.67 along c, with a root mean square of 5.24. On their own k-mesh, these sums have 0.25 states per eV and atom at the Fermi level.", "The resistivity times λ is 12.2 × 10⁻¹⁶ Ω m² along a, 15.6 along b and 18.8 along c, with a harmonic mean of 15.0."]}, "run_times": {"this_property": ["r²SCAN single point with band energies, 5 runs (8 atoms, 336 k-points): from 14 s (bands at 168 k-points) to 24 s (bands at 1,134 k-points) on 16 vCPUs (AMD EPYC), summing to 89 s.", "BoltzTraP2, band interpolation and Boltzmann transport, 3 runs (8 atoms, 4 bands): from 9 s (444 irreducible k-points) to 16 s (1,134 irreducible k-points) on 4 vCPUs, summing to 35 s.", "Together these used 26 vCPU-minutes."]}}